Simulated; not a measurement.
{"material": "amorphous Ta₅₀Ti₅₀ oxide", "nominal_atomic_percent": {"O": 69.23, "Ta": 15.38, "Ti": 15.38}, "how_its_cells_were_made": "The learned potential PET-MAD-S 1.6 cooled 6 melts of about 104 atoms (starting temperature 3900 to 4200 K) at 86 to 93 K/ps, with its pressure corrected to DFT's, to 45% of their starting temperature, and then to 300 K in a few ps. VASP, in r²SCAN+rVV10 without spin, then relaxed each glass's atoms and volume at 0 K. Springs kept the hot anions from pairing. So fast a quench leaves more disorder than a real glass has, and the composition may really crystallise or unmix.", "cell": "Number 5 of 6. One cell's values scatter about the glass's.", "atoms_in_the_cell": {"O": 72, "Ta": 16, "Ti": 16}, "structure": {"method": "A learned potential's quench, last relaxed in r²SCAN+rVV10 by our DFT code.", "cubic_cell_side_angstrom": 10.931, "positions_angstrom": {"O": [[0.15, 9.95, 0.85], [4.27, 1.62, 1.56], [2.76, 2.27, 6.78], [4.97, 3.67, 10.66], [7.44, 7.63, 2.57], [4.7, 0.14, 6.7], [2.07, 9.83, 6.14], [2.41, 4.97, 7.68], [6.71, 5.58, 0.97], [2.73, 9.97, 1.59], [3.97, 6.1, 5.74], [10.25, 7.9, 2.5], [1.57, 8.89, 4.02], [8.1, 3.9, 4.11], [8.61, 9.93, 2.98], [9.54, 9.08, 9.33], [7.28, 8.22, 5.25], [7.55, 3.19, 0.87], [0.3, 4.82, 0.39], [10.59, 2.64, 9.75], [0.56, 5.46, 3.05], [5.12, 2.19, 8.25], [1.24, 1.09, 5.23], [3.56, 0.51, 4.16], [9.04, 6.31, 4.8], [1.48, 9.67, 9.41], [3.13, 0.95, 9.05], [3.0, 4.47, 3.85], [5.15, 3.43, 5.65], [8.69, 10.87, 0.33], [5.85, 6.04, 3.95], [2.33, 3.76, 1.49], [8.71, 7.19, 7.6], [4.22, 10.09, 10.36], [1.29, 6.72, 5.66], [10.56, 10.31, 7.03], [8.31, 1.35, 2.58], [5.26, 9.36, 8.25], [3.03, 7.77, 7.31], [5.42, 3.79, 2.74], [7.68, 9.98, 7.56], [10.27, 4.71, 8.05], [10.59, 1.95, 1.35], [4.54, 8.83, 5.28], [4.43, 7.02, 9.51], [7.11, 8.64, 9.99], [7.2, 4.85, 6.64], [4.09, 5.57, 1.54], [9.9, 2.27, 6.86], [0.43, 7.22, 8.01], [7.65, 3.41, 8.97], [9.18, 5.29, 2.25], [10.4, 2.96, 3.7], [5.94, 7.26, 7.07], [0.25, 10.65, 3.13], [0.15, 4.34, 5.62], [9.69, 0.66, 5.03], [6.37, 0.44, 9.74], [7.36, 1.95, 6.61], [1.44, 7.22, 1.4], [9.98, 8.84, 5.04], [7.19, 5.9, 9.51], [9.48, 6.86, 10.76], [5.13, 8.07, 1.03], [8.92, 0.92, 8.6], [3.22, 7.11, 3.51], [1.85, 1.28, 0.35], [4.83, 4.55, 8.08], [6.25, 1.68, 3.78], [7.09, 10.65, 5.35], [2.25, 3.34, 9.76], [5.69, 10.23, 2.65]], "Ta": [[4.26, 6.42, 7.69], [7.22, 2.98, 2.82], [5.95, 9.3, 6.39], [8.0, 10.51, 9.58], [0.35, 10.17, 5.05], [9.85, 0.32, 1.81], [2.75, 7.85, 5.32], [5.89, 6.72, 2.14], [6.76, 4.23, 10.48], [10.46, 6.26, 1.33], [2.44, 5.75, 2.49], [0.9, 2.98, 0.21], [0.15, 9.01, 8.32], [3.37, 3.14, 8.29], [7.73, 6.57, 6.16], [8.61, 0.56, 6.64]], "Ti": [[4.15, 3.47, 1.39], [2.46, 10.77, 10.53], [9.49, 3.16, 8.45], [1.11, 9.05, 2.08], [5.19, 8.51, 10.19], [9.94, 4.75, 3.92], [0.77, 5.55, 7.06], [3.06, 0.58, 5.88], [8.31, 7.26, 9.44], [7.09, 0.07, 3.52], [6.25, 3.31, 7.08], [4.07, 0.09, 2.47], [4.82, 0.28, 8.69], [8.84, 8.2, 3.66], [10.93, 2.45, 5.3], [4.63, 4.78, 4.55]]}}, "density": {"method": "The volume that VASP's r²SCAN+rVV10 gave after the learned potential's quench.", "known_error": "It was 4% from the measured density (root mean square) in 45 oxide glasses and dense films.", "g_per_cm3": 6.12}, "thermal_conductivity": {"method": "Calculated by the harmonic theory of Allen and Feldman, in r²SCAN+rVV10 without spin, by our plane-wave PAW DFT code. That relaxed the cell's atoms again at its volume, to 0.003 eV/Å, and found its force constants by perturbation theory, at 500 eV and Γ. They were interpolated to 4×4×4 wavevectors, with the long-ranged forces of the Born charges. A mode's diffusivity sums its couplings to the others by the heat flux, and we gave that sum's delta function a Gaussian's standard deviation of 1.1 meV, which is four spacings of the lower half of the modes. The modes have Bose–Einstein statistics, and the structure is frozen at every temperature. Anharmonicity, the long free paths of sound waves, any electrons' heat and a film's interfaces are left out.", "known_error": "It usually reads low, and it failed its check on films. For about 55 bulk oxide glasses at room temperature, it gave a median 0.8 of the measured value, and 0.65 to 1.1 for eight in ten. About a quarter of those were measured as diffusivities, which we multiplied by our own heat capacities. For 19 oxide and nitride films the median was 0.8 too, but that range was 0.5 to 1.6, and it predicted the changes between one laboratory's films no better than assuming none. In–Zn and In–Ga–Zn oxides read 0.45 to 0.75, and no oxide of Hf or Zr could be checked. Other temperatures are nearly unchecked, and the cold values can be much lower still, as Si₃N₄'s was at 100 K.", "cautions": ["Some of these results are doubtful; see the notes after them."], "at_300_k_w_per_m_k": 0.853, "along_x_y_and_z_at_300_k_w_per_m_k": [0.844, 0.917, 0.796], "by_temperature_w_per_m_k": {"100 K": 0.422, "150 K": 0.584, "200 K": 0.703, "250 K": 0.789, "300 K": 0.853, "400 K": 0.936, "500 K": 0.984, "600 K": 1.01}, "notes_on_the_results": {"cautions": ["In this cell, some interpolated modes away from Γ are imaginary, and are left out.", "In this cell, halving or doubling the Gaussian changes the value at 100 K by 13%."]}}, "dielectric_response": {"method": "Perturbation theory in r²SCAN+rVV10 by our DFT code, on a shifted 2×2×2 mesh, with the ions' part from the harmonic modes at Γ. One soft mode can dominate that part in a cell.", "known_error": "These weren't themselves checked against measurements. In 356 oxide cells both constants were a median 2% above those of a method in VASP, whose static constant erred by about 25% against measured oxides. That one was 1.6 to 1.8 times too high for five of nine films with much La or Zr, and only 0.4 to 0.6 of the four highest measured constants, those of Nb₂O₅, SrTa₂O₆, LaLuO₃ and a bismuth borate.", "electronic_dielectric_constant": 4.91, "static_dielectric_constant": 25.4, "mean_born_charges_e": {"O": -2.59, "Ta": 6.43, "Ti": 5.23}}, "run_times": ["r²SCAN+rVV10 relaxation, perturbation theory with a field and Allen–Feldman sums in our DFT code (104 atoms): 629 s on 16 vCPUs (AMD EPYC)."]}